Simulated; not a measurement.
{"formula": "Cu3ZnFe4O12", "space_group": "Im-3", "property": "magnetic ground state among collinear orders", "method": {"name": "r²SCAN+U (U = 2.5 eV on Fe)", "program": "dft", "known_error": "On oxides and halides with a U in our tests, it told rightly whether a magnet has a net moment or is an antiferromagnet in 158 of 184, missed measured ordered moments by 0.3 μB on average, and gave an order to 10 of 11 that really have none. Its competing phases and elements may have used any of our builds. Put on one zero, their energies agreed within 0.13 meV per atom in nine of ten, but about one magnetic run in fifty ended in another state."}, "notes": ["The moments are spins alone, and a site's is that within a sphere whose radius is about 0.4 of its atom's shortest bond.", "r²SCAN binds monovalent Cu in oxides too weakly against divalent Cu and the metal, by about 0.1 eV for each Cu atom in our test against measurement. So it makes Cu₂O unstable against CuO and Cu, though the real one is stable."], "caution": "Some of these results are doubtful; see the notes after them.", "values": {"magnetic_order": "antiferromagnetic", "kind_of_order_is_decided_in_this_method": true, "net_moment_μB_per_formula_unit": 0.0, "site_moments_μB": {"Fe": [3.81, -3.81], "O": [0.08, -0.08, 0.0]}, "list_of_orders": [{"order": "the ground state's order (spins opposed in 2/3 of the Fe–Fe pairs at 3.66 Å and 2/3 at 5.17 Å)", "energy_meV_per_magnetic_atom": -35}, {"order": "spins opposed in 1/3 of the Fe–Fe pairs at 3.66 Å and 2/3 at 5.17 Å", "energy_meV_per_magnetic_atom": -30}, {"order": "spins opposed in all of the Fe–Fe pairs at 3.66 Å and none at 5.17 Å", "energy_meV_per_magnetic_atom": -28}, {"order": "spins opposed in 1/3 of the Fe–Fe pairs at 3.66 Å and half at 5.17 Å", "energy_meV_per_magnetic_atom": -17.3}, {"order": "parallel spins", "energy_meV_per_magnetic_atom": 0}]}, "structure": {"cell": {"a": 7.306}, "sites": [["Cu", "6b", 0, 0.5, 0.5], ["Zn", "2a", 0, 0, 0], ["Fe", "8c", 0.25, 0.25, 0.25], ["O", "24g", 0, 0.1677, 0.3116]], "relaxed_in": "r²SCAN+U (U = 2.5 eV on Fe)", "starting_structure": "a calculated one from the Alexandria database"}, "ground_state": {"method": "r²SCAN+U", "program": "dft", "energy_above_hull_meV_per_atom": 132}, "notes_on_the_results": {"notes": ["By their coarse meshes of k-points, the list's energies can be several meV off.", "Spins are opposed in 2/3 of the Fe–Fe pairs at 3.65 Å and in 2/3 at 5.17 Å. The spins form alternating (110) layers, 2.6 Å apart.", "This is the lowest state found from nine collinear starts. The list's distances and energies, per Fe, are from rougher runs with fewer k-points, on the structure relaxed from parallel spins. With the two compared states relaxed and with the full k-points, this state lies 38 meV per Fe below parallel spins. The list leaves out the state without moments, which lies at +1922.", "In its magnetic order, a distortion strains the crystal by up to 0.8% and shifts atoms by up to 0.01 Å, which is averaged out in the structure that is given.", "The electrons with a U may settle in several states, and this is the lowest that a search found in this cell.", "The crystal comes out as a metal with its U, which suits insulators: a U favours moments, and an order of charges or orbitals that would open a gap can be missed."]}}